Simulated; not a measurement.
{"formula": "ZrPd8Al2", "space_group": "Immm", "property": "electric field gradients and quadrupole couplings", "method": {"name": "r²SCAN", "program": "our DFT code", "known_error": "In our tests on 74 crystals, 83 quadrupole couplings of various elements lay typically 10% from the measured ones, and within 25% four times in five, though small ones can be far off."}, "notes": ["The gradients are for atoms at rest. Vzz is the tensor's principal value of largest size. A coupling is the size of eQVzz/h, for the isotope's tabulated quadrupole moment Q (Stone, IAEA, INDC(NDS)-0833, 2021). A site's number counts its element's sites in the structure's order."], "caution": "Some of these results are doubtful; see the notes after them.", "structure": {"cell": {"a": 4.017, "b": 6.898, "c": 12.298}, "sites": [["Zr", "2a", 0, 0, 0], ["Pd", "4h", 0, 0.1987, 0.5], ["Pd", "4j", 0.5, 0, 0.1492], ["Pd", "8l", 0, 0.2809, 0.1652], ["Al", "4i", 0, 0, 0.3132]], "relaxed_in": "r²SCAN", "starting_structure": "a calculated one from the Alexandria database"}, "values": {"sites": {"Zr": {"Vzz_1e21_V_per_m2": -1.44, "asymmetry": 0.77, "isotope": "91Zr", "quadrupole_coupling_size_MHz": 6.11, "highest_NQR_line_MHz": 1.68}, "Pd1": {"Vzz_1e21_V_per_m2": -5.74, "asymmetry": 0.15, "isotope": "105Pd", "quadrupole_coupling_size_MHz": 91.6, "highest_NQR_line_MHz": 27.3}, "Pd2": {"Vzz_1e21_V_per_m2": -8.17, "asymmetry": 0.27, "isotope": "105Pd", "quadrupole_coupling_size_MHz": 130, "highest_NQR_line_MHz": 38.6}, "Pd3": {"Vzz_1e21_V_per_m2": -2.73, "asymmetry": 0.89, "isotope": "105Pd", "quadrupole_coupling_size_MHz": 43.6, "highest_NQR_line_MHz": 11.7}, "Al": {"Vzz_1e21_V_per_m2": 1.09, "asymmetry": 0.72, "Vzz_axis": "along c", "isotope": "27Al", "quadrupole_coupling_size_MHz": 3.85, "highest_NQR_line_MHz": 1.07}}}, "ground_state": {"method": "r²SCAN", "program": "our DFT code", "energy_above_hull_meV_per_atom": 55, "magnetic_order": "none"}, "notes_on_the_results": {"notes": ["By Löwdin's projections, Al's p orbital along the axis of Vzz holds 0.72 electrons, and the two across it 0.74 each on average. These counts move charge from anions to cations, so they compare only between sites with like neighbours, and to about 0.03 electron. In our tests an imbalance of under 0.2 electron followed the gradient poorly.", "The gradient at Pd1, Pd2 and Pd3 is what is left of large parts that cancel. In our repeats of gradients over 0.3 × 10²¹ V/m² that passed our other checks, our DFT code's and VASP's sizes differed by over a quarter at 3 of 36 sites of Pd and 12 of 55 of Pt.", "At Zr, Pd1, Pd2 and Pd3, a coarser mesh of k-points may change the gradient by up to a quarter, or by 0.04 × 10²¹ V/m² where it is small.", "Where the asymmetry is near 1, Vzz's sign and axis say little."]}, "run_times": {"this_property": ["Our DFT code, r²SCAN single point with electric field gradients (11 atoms, 1,080 k-points): 13 s on 16 vCPUs (AMD EPYC).", "Our DFT code, r²SCAN single point with electric field gradients (11 atoms, 480 k-points): 30 s on 4 vCPUs (AMD EPYC).", "Our DFT code, r²SCAN single point (11 atoms, 480 k-points): 45 s on 4 vCPUs (AMD EPYC).", "Together these used 8.5 vCPU-minutes."]}}